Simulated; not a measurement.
{"title": "On amorphous HfO₂ with 6.7 F per nm², SiHCl(CH₃)₂ hands one Cl to one Hf atom, and leaves with one of the surface's halogen atoms", "sort": "barrier of a ligand exchange", "process": "A model of a step in thermal atomic layer etching. Materials and reagents are varied systematically, so this pair needn't be a known or workable etch.", "equation": "F* + SiHCl(CH₃)₂ → Cl* + SiHF(CH₃)₂", "notation": "A star marks what is bound to the surface. Each gas is the one written molecule, though some would condense or form dimers, as those of Al and Ga do strongly.", "surface": "amorphous HfO₂ with 6.7 F per nm². The reacting atom is one of the top Hf atoms, chosen for its bonds to F. It starts with 5 F and 1 O as neighbours, of which 1 F is terminal. Only paths that hand the ligand to that atom were searched. A deeper search found a form 0.21 eV lower in r²SCAN+rVV10, from which no path was sought.", "series": [{"series": "On fluorides and fluorinated surfaces, SiHCl(CH₃)₂ hands one Cl to a metal atom, and leaves with one of the surface's halogen atoms", "what_changes": "the surface", "here": "amorphous HfO₂ with 6.7 F per nm²"}, {"series": "On amorphous HfO₂ with 6.7 F per nm², a reagent hands one Cl to one Hf atom, and leaves with one of the surface's halogen atoms", "what_changes": "the reagent", "here": "SiHCl(CH₃)₂"}, {"series": "On amorphous HfO₂ with 6.7 F per nm², a compound of Si hands one Cl to one Hf atom, and leaves with one of the surface's halogen atoms", "what_changes": "the ligands that stay", "here": "SiHCl(CH₃)₂"}], "method": {"slab": "The slab was cut from a glass that the learned potential PET-MAD-S 1.6 quenched from the melt, and that r²SCAN+rVV10 relaxed to zero stress. Its lower part is held, and carries three split water molecules. That potential placed the water, and annealed the slab, and r²SCAN+rVV10 then chose among several forms. The top's F atoms took the places of the hydroxyls from four split water molecules. For this record DFT relaxed all but the 49 held atoms of the slab's 97 (Hf₂₈H₆O₅₅F₈), in a periodic cell of 11.05 by 10.82 Å at 92° (1.19 nm²) that is 30 Å high.", "dft": "Plane-wave PAW DFT, with a cutoff of 570 eV (around which the plane waves fade out), the Γ point alone, Gaussian smearing of 0.02 eV and a dipole correction. Each gas is one molecule in a box, at the same cutoff. Structures were converged on r²SCAN+rVV10's own forces, to 0.03 eV/Å unless a doubt says otherwise, by our optimiser, in which a learned potential only chooses the next point. Each energy is then a single point with a search for lower electronic states, magnetic ones included. The values in HSE06-D3(BJ), rev-vdW-DF2, RPBE and ωB97M-V are such single points on r²SCAN+rVV10's structures, and not those methods' own minima or saddles. RPBE has no dispersion term, so can put a state that dispersion binds, as it does a large adsorbed molecule, far too high.", "search": "Paths were searched with the potential PET-MAD (PET-MAD-S 1.6, learned from r²SCAN without spin), with D3(BJ) added. From 11 choices of reacting atoms it relaxed 224 poses with the bonds half made, tried to climb from 38 of them to saddles, and drove the bonds from 20 other starts, and found 22 paths, repeats included. The choices were of these sorts: Si goes to a terminal F of the same Hf atom; Si goes to a bridging F of the same Hf atom; Si goes to a bridging F that isn't bonded to that Hf atom. 6 of the lowest paths were then tried in DFT. The record gives one that runs downhill from the gas if there is one, and otherwise the lowest, preferring those without side reactions. Each saddle has a negative curvature in DFT, and was followed down on both sides. A lower path, or another reaction altogether, may exist. Any barrier between the gas and the path's start wasn't searched for in DFT. Where a path's products lie above its saddle, it was ranked mostly by their energy in the potential. The potential also searched for deeper bound states, from about 30 starts in which the ligand had already passed.", "zero_point_terms": "They are harmonic, from the vibrations of 18 atoms at and around the reacting bonds, with all the others held.", "warnings": "The optimiser's points go through the program's interface for dynamics, which can warn of a trajectory's energy whenever the search jumps to an unrelated structure. A real change of electronic state at a given structure shows against its single point, and is then listed as a doubt."}, "known_errors": ["This sort missed our check against the temperatures at which chlorosilanes begin to exchange Cl for F on fluoride powders, which tests only an order. Over 14 cases, the path's highest point over the free reagent in r²SCAN+rVV10 put 16 of 22 like pairs (73%) in the measured order, where the mark was 75% and chance gives 50%. No other reagent or sort of surface was tested. Si(CH₃)₄, which doesn't react, lay above SiCl₄ on 5 of the 5 fluorides that have both values, where the mark was 5 of 6. No single step's measured barrier was found.", "A search with twice the effort and another seed led DFT to a highest saddle or a product over 0.1 eV lower in 8 of 28 repeated cases (by up to 1.19 eV), and to another sort of outcome in 3. On bare oxides alone, it found a lower one in 4 of 7. A finer k-mesh changed 14 cases' energies by 0.003 eV on average (0.4% of their mean size), and by at most 0.01.", "Molecules and crystals passed our check of the changes between like cases, against measured or tabulated enthalpies, which include the vibrations that these energies lack. r²SCAN+rVV10's mean errors, with their shares of the enthalpies' mean size, were 0.17 eV (5%) for 19 sublimations of halides, 0.10 eV (9%) for 13 gaseous dimers and adducts, 0.31 eV (33%) for 9 gas reactions that each exchange two to four F for Cl (half of it from InF₃ alone) and 0.33 eV (35%) for 4 reactions that form gaseous acetylacetonates. In the first two groups its values mostly lie above the enthalpies. On r²SCAN+rVV10's structures the four shares were 4, 8, 50 and 52% in HSE06-D3(BJ); 11, 10, 39 and 46% in rev-vdW-DF2; 43, 42, 41 and 53% in RPBE; 4, 5, 35 and 24% in ωB97M-V.", "Energies are electronic ones, extrapolated to no smearing, with no zero-point, thermal or entropy terms and no spin–orbit coupling. They hold for this slab and coverage, and the slab's size wasn't varied for this case."], "doubts": ["This is one patch of 1.2 nm² of one glass, whose sites differ from each other and from other patches'.", "Some of these results are doubtful; see the notes after them."], "reacting_bonds": {"site_and_mechanism": "Si goes to a terminal F of the same Hf atom", "bonds_to_form": ["Cl100–Hf55", "Si98–F97"], "bonds_to_break": ["Si98–Cl100"], "bonds_free_to_break_or_stay": ["F97–Hf55"]}, "outcome": "One saddle was found on the path. Off this path, a larger rise is the leaving molecule's desorption (with any later settling of the surface), after the exchange, from the most strongly bound state that a separate search found.", "values": [{"quantity": "barrier", "definition": "The energy of the saddle less that of the adsorbed complex. The path itself starts 0.45 eV above the latter, and no barrier between those two was calculated.", "eV": {"r²SCAN+rVV10": 1.04, "HSE06-D3(BJ)": 1.22, "rev-vdW-DF2": 1.02, "RPBE": 0.72, "ωB97M-V": 1.07}, "agreement": "The slab's 4 methods with dispersion span 0.20 eV, or 19% of r²SCAN+rVV10's value.", "zero_point_term_to_add_eV": {"r²SCAN+rVV10": 0.0}}, {"quantity": "saddle's energy from the gas", "definition": "The energy of the saddle less that of the reactants apart. It's negative where the saddle lies below the gas's level.", "eV": {"r²SCAN+rVV10": 0.02, "HSE06-D3(BJ)": 0.04, "rev-vdW-DF2": 0.17, "RPBE": 0.87, "ωB97M-V": -0.01}, "agreement": "The slab's 4 methods with dispersion lie on both sides of zero, and span 0.18 eV.", "zero_point_term_to_add_eV": {"r²SCAN+rVV10": 0.03}}, {"quantity": "reverse barrier", "definition": "The energy of the saddle less that of the path's end.", "eV": {"r²SCAN+rVV10": 0.77, "HSE06-D3(BJ)": 0.8, "rev-vdW-DF2": 0.7, "RPBE": 0.59, "ωB97M-V": 0.81}, "agreement": "The slab's 4 methods with dispersion span 0.11 eV, or 14% of r²SCAN+rVV10's value.", "zero_point_term_to_add_eV": {"r²SCAN+rVV10": -0.01}}, {"quantity": "largest rise", "definition": "Each method's own largest rise from one state to a later one, between the reactants and the products, among the path's states that it calculated. In r²SCAN+rVV10 it's from the adsorbed complex to the saddle.", "eV": {"r²SCAN+rVV10": 1.04, "HSE06-D3(BJ)": 1.22, "rev-vdW-DF2": 1.02, "RPBE": 0.87, "ωB97M-V": 1.07}, "agreement": "The slab's 4 methods with dispersion span 0.20 eV, or 19% of r²SCAN+rVV10's value.", "zero_point_term_to_add_eV": {"r²SCAN+rVV10": 0.0}}, {"quantity": "adsorption energy", "definition": "The energy of the adsorbed complex less that of the reactants apart. It's negative where the gas binds, before it reacts. Only places near the reacting sites were searched.", "eV": {"r²SCAN+rVV10": -1.02, "HSE06-D3(BJ)": -1.18, "rev-vdW-DF2": -0.85, "RPBE": 0.15, "ωB97M-V": -1.08}, "agreement": "The slab's 4 methods with dispersion agree on the sign, and span 0.33 eV, or 32% of r²SCAN+rVV10's value. RPBE, without dispersion, has the opposite sign to r²SCAN+rVV10.", "zero_point_term_to_add_eV": {"r²SCAN+rVV10": 0.03}}, {"quantity": "reaction energy", "definition": "The energy of the products apart less that of the reactants apart. It's negative where the step releases energy. The surface after was relaxed from this path's end, and may not be in its lowest form.", "eV": {"r²SCAN+rVV10": -0.15, "HSE06-D3(BJ)": -0.16, "rev-vdW-DF2": -0.1, "RPBE": -0.03, "ωB97M-V": -0.16}, "agreement": "The slab's 4 methods with dispersion agree on the sign, and span 0.06 eV, or 40% of r²SCAN+rVV10's value.", "zero_point_term_to_add_eV": {"r²SCAN+rVV10": 0.0}}, {"quantity": "reaction energy before anything leaves", "definition": "The energy of the path's end less that of the reactants apart.", "eV": {"r²SCAN+rVV10": -0.75, "HSE06-D3(BJ)": -0.76, "rev-vdW-DF2": -0.53, "RPBE": 0.29, "ωB97M-V": -0.83}, "agreement": "The slab's 4 methods with dispersion agree on the sign, and span 0.30 eV, or 40% of r²SCAN+rVV10's value. RPBE, without dispersion, has the opposite sign to r²SCAN+rVV10.", "zero_point_term_to_add_eV": {"r²SCAN+rVV10": 0.04}}, {"quantity": "desorption energy of what leaves", "definition": "The energy of the products apart less that of the path's end. It includes the surface's relaxation afterwards, and no barrier to it was searched for.", "eV": {"r²SCAN+rVV10": 0.61, "HSE06-D3(BJ)": 0.6, "rev-vdW-DF2": 0.43, "RPBE": -0.32, "ωB97M-V": 0.67}, "agreement": "The slab's 4 methods with dispersion agree on the sign, and span 0.24 eV, or 39% of r²SCAN+rVV10's value. RPBE, without dispersion, has the opposite sign to r²SCAN+rVV10.", "zero_point_term_to_add_eV": {"r²SCAN+rVV10": -0.04}}, {"quantity": "reaction energy once the surface has settled", "definition": "The same equation's energy, with the surface after in the lowest form that a separate search found for the ligand on that atom. It was relaxed by DFT, at a cutoff of 570 eV throughout, and no path to it was calculated. This record's doubts don't cover that form. It counts from the lower form of the starting surface, and not from the path's own. Any moves count from a rebuilt surface, 0.21 eV below the prepared one in r²SCAN+rVV10, in which the Hf atom has 5 F and 1 O as neighbours. An O and an F beside that atom have traded sites.", "eV": {"r²SCAN+rVV10": -0.19, "rev-vdW-DF2": -0.18, "RPBE": -0.06, "HSE06-D3(BJ)": -0.27, "ωB97M-V": -0.2}, "agreement": "The slab's 4 methods with dispersion agree on the sign, and span 0.09 eV, or 47% of r²SCAN+rVV10's value. RPBE, without dispersion, has the same sign as r²SCAN+rVV10."}, {"quantity": "energy of the deepest bound state that a separate search found", "definition": "From the reactants apart. The potential proposed it, and DFT relaxed it. The way into it wasn't calculated. In it the exchange is done, and the molecule that is to leave is still adsorbed. It has the bonds Hf55–Cl100 2.37, Hf74–F97 2.20, F97–Si98 1.68, Si98–H99 1.48, Si98–C101 1.84 and Si98–C105 1.84 Å.", "eV": {"r²SCAN+rVV10": -1.31, "HSE06-D3(BJ)": -1.35, "rev-vdW-DF2": -1.08, "RPBE": -0.34, "ωB97M-V": -1.31}, "agreement": "The slab's 4 methods with dispersion agree on the sign, and span 0.27 eV, or 21% of r²SCAN+rVV10's value. RPBE, without dispersion, has the same sign as r²SCAN+rVV10."}, {"quantity": "rise from that state", "definition": "The energy of the leaving gas and the surface after the step, less that state's. It is the leaving molecule's desorption (with any later settling of the surface), after the exchange, from the most strongly bound state that a separate search found. It matters only if the molecule reaches that state. The other values count from the path's own states.", "eV": {"r²SCAN+rVV10": 1.17, "HSE06-D3(BJ)": 1.19, "rev-vdW-DF2": 0.98, "RPBE": 0.31, "ωB97M-V": 1.15}, "agreement": "The slab's 4 methods with dispersion span 0.21 eV, or 18% of r²SCAN+rVV10's value."}], "rate_constants": {"about": "log₁₀ of rates in s⁻¹ over one saddle at one site, by harmonic transition-state theory. Each takes its method's energies, and r²SCAN+rVV10's quantum vibrations of the atoms that the zero-point terms cover, with those under 50 cm⁻¹ raised to that. The spread is that of the methods with dispersion. It isn't the whole error, since tunnelling, other paths, anharmonic motion and the other atoms' entropy are left out. None is given where a barrier is too low for the theory, or from a molecule that the method binds by under 3kT. They haven't been checked against measurements, and aren't rates of growth or etching.", "tables": [{"of": "From the gas over the saddle. It's for a free site and an ideal gas at 1 Torr, and holds while adsorbed molecules mostly desorb again. None is given where they would mostly fill the site.", "rates": [{"celsius": 150, "log10_per_second": {"r²SCAN+rVV10": -0.8, "HSE06-D3(BJ)": null, "rev-vdW-DF2": -2.6, "RPBE": -11.0, "ωB97M-V": null}}, {"celsius": 250, "log10_per_second": {"r²SCAN+rVV10": -0.6, "HSE06-D3(BJ)": -0.8, "rev-vdW-DF2": -2.0, "RPBE": -8.8, "ωB97M-V": -0.3}, "spread_in_decades": 1.7}, {"celsius": 350, "log10_per_second": {"r²SCAN+rVV10": -0.4, "HSE06-D3(BJ)": -0.6, "rev-vdW-DF2": -1.6, "RPBE": -7.3, "ωB97M-V": -0.1}, "spread_in_decades": 1.5}]}, {"of": "From the adsorbed complex over the saddle. The molecule can desorb instead, so this doesn't rank gases by how readily they react.", "rates": [{"celsius": 150, "log10_per_second": {"r²SCAN+rVV10": -0.2, "HSE06-D3(BJ)": -2.3, "rev-vdW-DF2": 0.0, "RPBE": null, "ωB97M-V": -0.6}, "spread_in_decades": 2.3}, {"celsius": 250, "log10_per_second": {"r²SCAN+rVV10": 2.1, "HSE06-D3(BJ)": 0.4, "rev-vdW-DF2": 2.3, "RPBE": null, "ωB97M-V": 1.8}, "spread_in_decades": 1.9}, {"celsius": 350, "log10_per_second": {"r²SCAN+rVV10": 3.7, "HSE06-D3(BJ)": 2.3, "rev-vdW-DF2": 3.9, "RPBE": null, "ωB97M-V": 3.5}, "spread_in_decades": 1.6}]}, {"of": "Backwards from the path's end over the saddle. The molecule can desorb instead, so this doesn't rank gases by how readily they react.", "rates": [{"celsius": 150, "log10_per_second": {"r²SCAN+rVV10": 3.3, "HSE06-D3(BJ)": 3.0, "rev-vdW-DF2": 4.1, "RPBE": null, "ωB97M-V": 2.8}, "spread_in_decades": 1.3}, {"celsius": 250, "log10_per_second": {"r²SCAN+rVV10": 5.1, "HSE06-D3(BJ)": 4.8, "rev-vdW-DF2": 5.7, "RPBE": null, "ωB97M-V": 4.7}, "spread_in_decades": 1.0}, {"celsius": 350, "log10_per_second": {"r²SCAN+rVV10": 6.2, "HSE06-D3(BJ)": 6.0, "rev-vdW-DF2": 6.8, "RPBE": null, "ωB97M-V": 5.9}, "spread_in_decades": 0.9}]}]}, "states": {"about": "All of these are r²SCAN+rVV10's, unless a key names another method. An atom's number is its place in the cell, and a bonded neighbour is any atom within about 1.3 times the sum of the covalent radii, which at a saddle can be a mere contact. Energies count from the surface before the step, with any arriving gas far away. An imaginary wavenumber is from DFT's curvature along a direction that the optimiser's model gave, so its size is a lower limit. A slab's gap and edges are those of the whole thin slab at its k-points, surface states and underside included, so they aren't the material's own. Where a molecule has no bound empty level, its LUMO is a state of its box. The dipole is the whole cell's, and is positive where its positive end is on top.", "in_order": [{"state": "the surface before the step", "is": "a minimum", "lengths_Å": {"F97–Hf55": 1.89}, "bonded_neighbours_Å": {"Hf55": "F97 1.89, F72 2.06, F96 2.09, F70 2.15, F94 2.16, O81 1.96", "F97": "Hf55 1.89"}, "bader_charges_e": {"Hf55": 2.81, "F97": -0.69}, "gap_eV": {"r²SCAN+rVV10": 4.34, "HSE06-D3(BJ)": 5.45}, "band_edges_from_the_vacuum_eV": {"r²SCAN+rVV10": {"highest_filled": -7.09, "lowest_empty": -2.74}, "HSE06-D3(BJ)": {"highest_filled": -7.78, "lowest_empty": -2.34}}, "dipole_e_Å": -0.4}, {"state": "the arriving gas", "is": "a molecule of SiC₂H₇Cl", "lengths_Å": {"Si98–Cl100": 2.07}, "bonded_neighbours_Å": {"Si98": "H99 1.48, C101 1.86, C105 1.86, Cl100 2.07", "Cl100": "Si98 2.07"}, "bader_charges_e": {"Si98": 2.92, "Cl100": -0.8}, "homo_lumo_gap_eV": {"r²SCAN+rVV10": 7.35, "HSE06-D3(BJ)": 7.63}}, {"state": "the adsorbed complex", "is": "a minimum off the path, the lowest that was found with the gas whole, which may lie at another site", "energy_eV": -1.02, "lengths_Å": {"Si98–Cl100": 2.13, "Cl100–Hf73": 2.91, "H99–Hf79": 2.64}, "bonded_neighbours_Å": {"Hf73": "O59 1.96, O63 2.03, O76 2.11, O66 2.17, O67 2.51, F77 2.10, Cl100 2.91", "Hf79": "O51 2.04, O65 2.10, O78 2.15, O53 2.16, O75 2.16, O81 2.36, F95 2.10", "Si98": "H99 1.48, C101 1.84, C105 1.85, Cl100 2.13", "H99": "Si98 1.48", "Cl100": "Si98 2.13, Hf73 2.91"}, "bader_charges_e": {"Hf73": 2.71, "Hf79": 2.72, "Si98": 2.9, "H99": -0.72, "Cl100": -0.78, "sum over the atoms from the gas": 0.05}, "gap_eV": {"r²SCAN+rVV10": 4.35, "HSE06-D3(BJ)": 5.45}, "dipole_e_Å": 0.04, "other_bonds_since_the_reactants": "Hf73–Cl100 formed"}, {"state": "the path's start", "is": "a minimum", "energy_eV": -0.57, "lengths_Å": {"Cl100–Hf55": 2.97, "Si98–F97": 3.3, "Si98–Cl100": 2.12, "F97–Hf55": 1.91}}, {"state": "the saddle", "is": "a saddle", "energy_eV": 0.02, "lengths_Å": {"Cl100–Hf55": 2.55, "Si98–F97": 1.87, "Si98–Cl100": 2.5, "F97–Hf55": 2.08}, "angles_deg": {"Si98–Cl100–Hf55": 88, "F97–Hf55–Cl100": 70, "Cl100–Si98–F97": 74, "Hf55–F97–Si98": 127}, "imaginary_wavenumber_per_cm": 138, "bonded_neighbours_Å": {"Hf55": "O81 1.95, F72 2.07, F97 2.08, F96 2.11, F70 2.14, F94 2.18, Cl100 2.55", "F97": "Si98 1.87, Hf55 2.08", "Si98": "H99 1.49, C101 1.85, C105 1.86, F97 1.87, Cl100 2.50", "Cl100": "Si98 2.50, Hf55 2.55"}, "bader_charges_e": {"Hf55": 2.8, "F97": -0.83, "Si98": 2.93, "Cl100": -0.7}, "gap_eV": {"r²SCAN+rVV10": 4.36, "HSE06-D3(BJ)": 5.46}, "dipole_e_Å": -0.15}, {"state": "the path's end", "is": "a minimum", "energy_eV": -0.75, "lengths_Å": {"Cl100–Hf55": 2.42, "Si98–F97": 1.66, "Si98–Cl100": 3.75, "F97–Hf55": 2.26}, "bonded_neighbours_Å": {"Hf55": "O81 1.99, F72 2.07, F96 2.09, F70 2.13, F94 2.17, F97 2.26, Cl100 2.42", "F97": "Si98 1.66, Hf55 2.26", "Si98": "H99 1.48, F97 1.66, C105 1.84, C101 1.85", "Cl100": "Hf55 2.42"}, "bader_charges_e": {"Hf55": 2.79, "F97": -0.88, "Si98": 3.01, "Cl100": -0.68}, "gap_eV": {"r²SCAN+rVV10": 4.35, "HSE06-D3(BJ)": 5.46}, "dipole_e_Å": -0.09}, {"state": "the surface after the step", "is": "a minimum", "lengths_Å": {"Cl100–Hf55": 2.35}, "bonded_neighbours_Å": {"Hf55": "O81 1.94, F72 2.06, F96 2.09, F70 2.14, F94 2.15, Cl100 2.35", "Cl100": "Hf55 2.35"}, "bader_charges_e": {"Hf55": 2.73, "Cl100": -0.63}, "gap_eV": {"r²SCAN+rVV10": 4.35, "HSE06-D3(BJ)": 5.45}, "band_edges_from_the_vacuum_eV": {"r²SCAN+rVV10": {"highest_filled": -7.21, "lowest_empty": -2.86}, "HSE06-D3(BJ)": {"highest_filled": -7.89, "lowest_empty": -2.44}}, "dipole_e_Å": -0.48}, {"state": "the leaving gas", "is": "a molecule of SiC₂H₇F", "lengths_Å": {"Si98–F97": 1.61}, "bonded_neighbours_Å": {"F97": "Si98 1.61", "Si98": "H99 1.49, F97 1.61, C101 1.85, C105 1.85"}, "bader_charges_e": {"F97": -0.88, "Si98": 3.03}, "homo_lumo_gap_eV": {"r²SCAN+rVV10": 7.66, "HSE06-D3(BJ)": 8.0}}]}, "structures": {"about": "Positions in Å of the reacting groups and the atoms that hold them, with the vacuum along +z. The minima and saddles are r²SCAN+rVV10's. The slab is periodic in its plane, so two bonded atoms may be printed a cell apart.", "the path's start": "Hf55 4.61 5.51 16.87; F70 6.76 5.47 16.86; F72 5.19 3.51 16.84; O81 3.34 5.19 15.43; F94 3.13 7.09 17.07; F96 5.47 7.09 15.73; F97 3.86 5.06 18.57; Si98 4.50 7.68 20.46; H99 5.04 8.90 21.11; Cl100 5.70 7.56 18.72; C101 4.84 6.17 21.47; H102 4.51 5.28 20.93; H103 5.91 6.07 21.69; H104 4.30 6.23 22.42; C105 2.73 7.89 19.98; H106 2.15 8.14 20.88; H107 2.61 8.70 19.26; H108 2.34 6.97 19.55", "the saddle": "Hf55 4.61 5.50 16.87; F70 6.75 5.37 16.77; F72 5.13 3.49 16.94; O81 3.38 5.23 15.38; F94 3.15 7.10 17.07; F96 5.50 7.11 15.85; F97 3.23 4.82 18.27; Si98 3.02 5.44 20.01; H99 3.43 6.32 21.14; Cl100 5.19 6.39 19.19; C101 3.18 3.71 20.67; H102 2.67 2.98 20.03; H103 4.23 3.43 20.73; H104 2.77 3.66 21.68; C105 1.34 6.10 19.57; H106 0.75 6.21 20.48; H107 1.44 7.09 19.13; H108 0.80 5.46 18.86", "the path's end": "Hf55 4.62 5.53 16.93; F70 6.73 5.32 16.71; F72 5.06 3.50 17.02; O81 3.37 5.24 15.41; F94 3.12 7.10 17.08; F96 5.50 7.10 15.86; F97 2.89 4.72 18.13; Si98 1.74 4.81 19.33; H99 2.51 4.58 20.57; Cl100 5.18 6.31 19.15; C101 0.56 3.44 18.98; H102 -0.01 3.65 18.07; H103 1.08 2.48 18.86; H104 -0.15 3.33 19.80; C105 0.98 6.49 19.25; H106 0.30 6.62 20.10; H107 1.74 7.27 19.30; H108 0.40 6.62 18.34", "the deeper bound state": "Hf55 4.62 5.59 16.79; F70 6.77 5.67 16.95; F72 5.22 3.67 16.64; Hf74 4.61 1.67 15.93; O81 3.31 5.24 15.40; F94 3.17 7.15 17.05; F96 5.46 7.16 15.72; F97 5.02 1.43 18.07; Si98 4.50 0.63 19.45; H99 5.38 1.23 20.48; Cl100 4.16 5.24 19.08; C101 4.84 -1.16 19.20; H102 4.14 -1.60 18.48; H103 5.85 -1.31 18.83; H104 4.74 -1.70 20.14; C105 2.73 1.10 19.67; H106 2.12 0.67 18.86; H107 2.36 0.72 20.62; H108 2.61 2.18 19.66"}, "notes_on_the_results": {"doubts": ["The path's start lies 0.45 eV above the adsorbed complex. No path up to it was converged, so a higher saddle may lie there.", "In the adsorbed complex, from which the barrier counts, the gas is bonded to Hf73 and not to the reacting site. It binds there by 1.02 eV in r²SCAN+rVV10, so much of that value may be its release, and not the reaction's own barrier."]}, "run_times": ["search for a molecule's low forms with the learned potential OrbMol-v2, 2 runs (11 atoms): 16 s each on 8 vCPUs (AMD EPYC).", "search for the step's paths with the learned potential PET-MAD and D3(BJ) (108 atoms): 3,732 s on 16 vCPUs (Intel Xeon).", "r²SCAN+rVV10 relaxation, with the learned potential PET-MAD choosing the steps, 15 runs (97 to 108 atoms): 52 to 169 s each on 16 vCPUs (AMD EPYC, AMD EPYC 9755, Intel Xeon).", "r²SCAN+rVV10 single point, with a search for lower electronic states, 18 runs (97 to 108 atoms): 105 to 315 s each on 16 vCPUs (AMD EPYC, AMD EPYC 9755, Intel Xeon).", "r²SCAN+rVV10 relaxation of a molecule in the DFT code, with the learned potential PET-MAD choosing the steps, 3 runs (11 atoms): 23 to 56 s each on 8 vCPUs (AMD EPYC).", "r²SCAN+rVV10 single point of a molecule in the DFT code, with a search for lower electronic states, 5 runs (11 atoms): 29 to 39 s each on 8 vCPUs (AMD EPYC).", "r²SCAN+rVV10 search for saddles and their ends in the DFT code, with the learned potential PET-MAD choosing the steps (108 atoms): 1,774 s on 16 vCPUs (AMD EPYC).", "rev-vdW-DF2 single point of a molecule in the DFT code, with a search for lower electronic states, 4 runs (11 atoms): 20 to 28 s each on 8 vCPUs (AMD EPYC).", "RPBE single point of a molecule in the DFT code, with a search for lower electronic states, 4 runs (11 atoms): 12 to 15 s each on 8 vCPUs (AMD EPYC).", "HSE06-D3(BJ) single point of a molecule in the DFT code, with a search for lower electronic states, 4 runs (11 atoms): 26 to 35 s each on 8 vCPUs (AMD EPYC).", "ωB97M-V single point of a molecule in the DFT code, with a search for lower electronic states, 2 runs (11 atoms): 77 to 90 s each on 8 vCPUs (AMD EPYC).", "rev-vdW-DF2 single point, with a search for lower electronic states, 4 runs (97 to 108 atoms): 85 to 223 s each on 16 vCPUs (AMD EPYC, AMD EPYC 9755, Intel Xeon).", "RPBE single point, with a search for lower electronic states, 4 runs (97 to 108 atoms): 47 to 113 s each on 16 vCPUs (AMD EPYC, AMD EPYC 9755).", "HSE06-D3(BJ) single point, with a search for lower electronic states, 4 runs (97 to 108 atoms): 20 to 23 s each on one H100.", "ωB97M-V single point, with a search for lower electronic states, 4 runs (97 to 108 atoms): 49 to 68 s each on one H100.", "rev-vdW-DF2 single points on 4 structures in the DFT code, with a search for lower electronic states (108 atoms): 333 s on 16 vCPUs (AMD EPYC).", "RPBE single points on 4 structures in the DFT code, with a search for lower electronic states (108 atoms): 281 s on 16 vCPUs (Intel Xeon).", "HSE06-D3(BJ) single points on 4 structures in the DFT code, with a search for lower electronic states (108 atoms): 74 s on one H200.", "ωB97M-V single points on 4 structures in the DFT code, with a search for lower electronic states (108 atoms): 216 s on one H100.", "r²SCAN+rVV10 force constants by finite differences in the DFT code, 5 runs (97 to 108 atoms): 579 to 1,765 s each on 16 vCPUs (AMD EPYC, Intel Xeon).", "r²SCAN+rVV10 force constants by finite differences in the DFT code, 2 runs (11 atoms): 236 to 246 s each on 8 vCPUs (AMD EPYC).", "search for bound states with the learned potential PET-MAD and D3(BJ) (108 atoms): 265 s on 16 vCPUs (Intel Xeon).", "search for low forms with the learned potential PET-MAD and D3(BJ), 2 runs (92 to 97 atoms): 934 to 3,118 s each on 16 vCPUs (AMD EPYC).", "search for low forms with the learned potential PET-MAD and D3(BJ), 2 runs (92 to 97 atoms): 1,340 to 1,864 s each on 32 vCPUs (AMD EPYC, Intel Xeon).", "r²SCAN+rVV10 relaxation of a molecule in the DFT code, with the learned potential OrbMol-v2 choosing the steps, 2 runs (11 atoms): 19 to 21 s each on 16 vCPUs (AMD EPYC).", "a run of the DFT code that needed more memory, 2 runs (11 atoms): 24 to 42 s each on 8 vCPUs (AMD EPYC).", "ωB97M-V single point of a molecule in the DFT code, with a search for lower electronic states (11 atoms): 19 s on one H100.", "ωB97M-V single point of a molecule in the DFT code, with a search for lower electronic states (11 atoms): 17 s on one H200."]}